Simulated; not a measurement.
{"formula": "BaRh2Si2", "space_group": "P2_1/c", "property": "surface energy and work function", "of": {"face": "(1 0 0)", "termination": "Si, with Rh at 0.51 Å beneath it as cut"}, "method": {"name": "r²SCAN on a slab", "program": "dft", "known_error": "In our r²SCAN tests, work functions were 0.2 eV too low on average and up to 0.7 (37 faces of 16 crystals), and five elements' mean surface energies within 21% of measurement; compounds' are untested."}, "notes": ["The surface stress is rough: in our test on one face of a metal, it went from 0.8 to 1.9 N/m with the mesh and the thickness.", "The slab is bare and stoichiometric. A learned potential (PET-OMat) chose its cut and starting positions, from which r²SCAN relaxed it. A reconstruction may have been missed, and no other thickness was tried."], "caution": "The crystal's structure or ground state is in some doubt; see the notes after the results.", "values": {"surface_energy_J_per_m2": 1.26, "work_function_eV": 4.12, "tensile_surface_stress_averaged_over_directions_N_per_m": -0.1, "outer_atoms_move_out_from_slab_middle_A": {"Si": 0.0}}, "structure": {"cell": {"a": 7.927, "b": 6.72, "c": 7.679, "beta": 91.36}, "sites": [["Ba", "4e", 0.2358, 0.1152, 0.4953], ["Rh", "4e", 0.1391, 0.668, 0.6717], ["Rh", "4e", 0.3785, 0.6032, 0.386], ["Si", "4e", 0.0749, 0.5781, 0.3731], ["Si", "4e", 0.4358, 0.6507, 0.6847]], "relaxed_in": "r²SCAN", "starting_structure": "a calculated one from the Materials Project", "slab": {"atoms": 40, "thickness_A": 15.8, "surface_cell": {"a": 6.72, "b": 7.68, "gamma": 90.0}}}, "ground_state": {"method": "r²SCAN", "program": "dft", "energy_above_hull_meV_per_atom": 0, "magnetic_order": "none"}, "notes_on_the_results": {"notes": ["The cut breaks 15.5 Ba–Si (3.38 to 3.71 Å), 7.8 Ba–Rh (3.52 Å), 7.8 Rh–Si (2.39 Å), 3.9 Ba–Ba (4.05 Å) and 3.9 Si–Si (2.53 Å) bonds per nm², for the two new faces together.", "The remaining notes are on the crystal's structure and ground state.", "Learned potentials relaxed some other structures of this formula and put them higher, and DFT didn't calculate them, so one may still be lower."]}, "run_times": {"this_property": ["The learned potential PET-OMat, first guess at the structure, which DFT may not use (20 atoms): 10 s on 4 vCPUs (AMD EPYC).", "The learned potential PET-OMat, screening and relaxations of candidate slabs, 3 runs (at most 112 atoms): from 74 s (1 face) to 4.4 min (15 faces) on 16 vCPUs (AMD EPYC), summing to 7.0 min.", "r²SCAN relaxation in a fixed cell, 4 runs (40 atoms, cell with vacuum): from 55 s (30 k-points, 5 steps) to 79 s (30 k-points, 7 steps) on 16 vCPUs (AMD EPYC), summing to 4.6 min.", "r²SCAN single point, 7 runs: from 42 s (20 atoms, 567 k-points) to 81 s (20 atoms, 624 k-points) on 16 vCPUs (AMD EPYC), summing to 7.7 min.", "Together these used 5.2 vCPU-hours.", "These runs were for 4 cuts of its faces together."]}}